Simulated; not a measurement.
{"formula": "MgMnAu2", "space_group": "P4/mmm", "property": "optical response and colour of a metal", "method": {"name": "r²SCAN", "program": "dft", "known_error": "In our tests on 21 metals, its reflectance near 633 nm missed the measured one by 4 percentage points in the median, but by 19 to 28 in copper, TiN and AuAl₂, and in an earlier test by 38 in VN."}, "notes": ["The spectrum is that of independent particles, without local fields or spin–orbit coupling. The free electrons' damping isn't calculated, but taken as 0.1 eV. The transitions between bands are smeared by 0.1 eV, and their lifetimes, which would smooth peaks and dips, are left out.", "A reflectance is a flat surface's at normal incidence, and the colour is that of its mirror reflection in daylight. They and ε are means over polarisations. The film is free-standing and has that mean ε, and the sunlight is AM1.5G. The sphere is far smaller than the wavelength, and a value for a range is a mean over photon energy. The dip is the lowest clear local minimum from 390 to 750 nm, and its place is only rough.", "r²SCAN puts the filled d bands of Au too high, so any transitions from them begin too low, in a true metal by some tenths of an eV. These are the figures of the magnetic order that is given, and can change much with that order. The plasma energy and colour can be far off if the moments are false.", "The lowest plasmon is taken as the first energy at which ε₁ rises through zero with an ε₂ under 2, or under 5 if that zero is sharp.", "The remaining notes are on the crystal's structure and ground state.", "r²SCAN can give a metal moments that are too large, or that the real one lacks, and can choose the wrong order."], "values": {"unscreened_plasma_energy_of_free_electrons_eV": 6.32, "least_unscreened_plasma_energy_over_polarisations_eV": 6.21, "polarisation_of_plasmon_and_onset": "none, as they are those of the mean ε", "lowest_plasmon_eV": null, "interband_onset_eV": null, "reflectance_percent": {"450 nm": 62, "550 nm": 63, "633 nm": 61, "650 nm": 60}, "permittivity_at_633_nm": {"ε1": -6.4, "ε2": 19}, "dip_in_reflectance": {"wavelength_nm": 660, "reflectance_percent": 60}, "interband_ε2": {"0.5 eV": 85, "0.75 eV": 65, "1 eV": 31, "1.25 eV": 18, "1.5 eV": 13, "2 eV": 19, "3 eV": 10, "5 eV": 3.8}, "plasmonic_quality_−ε1/ε2_at_633_nm": 0.33, "colour_CIELAB": {"L*": 84, "a*": -3, "b*": 1, "C*": 3}, "sunlight_absorbed_by_an_opaque_piece_percent": 29, "daylight_through_a_10_nm_film_percent": 23, "width_of_hyperbolic_range_eV": 0.0, "absorption_of_a_small_sphere_in_water_um2_per_um3": {"400 to 700 nm": 17, "700 to 1350 nm": 4.8}, "mean_interband_ε2_from_800_to_2500_nm": 40}, "structure": {"cell": {"a": 4.502, "c": 3.328}, "sites": [["Mg", "1a", 0, 0, 0], ["Mn", "1c", 0.5, 0.5, 0], ["Au", "2e", 0, 0.5, 0.5]], "relaxed_in": "r²SCAN", "starting_structure": "a calculated one from the Alexandria database"}, "ground_state": {"method": "r²SCAN", "program": "dft", "energy_above_hull_meV_per_atom": 0, "magnetic_order": "antiferromagnetic"}, "notes_on_the_results": {"notes": ["The free electrons' plasma energy is 6.32 eV (6.4 across c and 6.2 along c). The mean ε₁ first rises through zero at 8.78 eV, but with an ε₂ of 2.1 that is too damped to count as a plasmon. With such a loss a zero counts only if its width is under a fifth of its energy, and this one's width is 3.38 eV. The mean ε has no plasmon up to 24 eV.", "Up to 8 eV, the mean ε₂ of the transitions between bands has local peaks of 91 at 0.6 eV, 19 at 2.0 eV and 4.9 at 6.5 eV. It is already over 1 at 0.3 eV, the lowest energy that is looked at, so no onset is given.", "At 633 nm, depending on the polarisation, it reflects 64% across c and 54% along c, a contrast of 9 points by the unrounded values.", "Between 0.5 and 5 eV, a small sphere of it in water absorbs with its most prominent peak at 4.36 eV, where its cross-section for each volume is 108 μm² per μm³ and ε is −2.6 + 3.8i for the polarisation that absorbs most. The sphere's plasmon needs ε₁ near −3.5 and a small ε₂.", "From 6.00 eV to 6.14 eV, ε₁ is negative for one polarisation and positive for another, and that is the widest of several such stretches. But to count as hyperbolic it has to be larger in size than ε₂ in both, and no such range is 0.05 eV wide. Within that stretch it comes nearest at 6.08 eV, where ε is 0.07 + 4.5i across c and −0.86 + 4.0i along c."]}, "run_times": {"this_property": ["r²SCAN single point with independent-particle optics (8 atoms, 648 k-points, 324-point k-mesh for the optics, 116 bands, k·p interpolation between the k-points, spin-polarised): 3.0 min on 4 vCPUs (Intel Xeon)."]}}